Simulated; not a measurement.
{"formula": "Ag2SnSbSe4", "space_group": "I4/mmm", "property": "electric field gradients and quadrupole couplings", "method": {"name": "r²SCAN+rVV10", "program": "dft", "known_error": "In our tests on 74 crystals, 83 quadrupole couplings of various elements lay typically 10% from the measured ones, and within 25% four times in five, though small ones can be far off."}, "notes": ["The gradients are for atoms at rest. Vzz is the tensor's principal value of largest size. A coupling is the size of eQVzz/h, for the isotope's tabulated quadrupole moment Q (Stone, IAEA, INDC(NDS)-0833, 2021). A site's number counts its element's sites in the structure's order.", "Spin–orbit coupling is left out, which can move the gradients at and beside Sn and Sb. In our tests it moved some heavy elements' by next to nothing, and Bi's in Bi₂Se₃ by over half."], "caution": "Some of these results are doubtful; see the notes after them.", "structure": {"cell": {"a": 5.713, "c": 11.324}, "sites": [["Ag", "4d", 0, 0.5, 0.25], ["Sn", "2a", 0, 0, 0], ["Sb", "2b", 0, 0, 0.5], ["Se", "4c", 0, 0.5, 0], ["Se", "4e", 0, 0, 0.2525]], "relaxed_in": "r²SCAN+rVV10", "starting_structure": "a calculated one from the Alexandria database"}, "values": {"sites": {"Ag": {"Vzz_1e21_V_per_m2": 0.97, "asymmetry": 0.0}, "Sn": {"Vzz_1e21_V_per_m2": -3.26, "asymmetry": 0.0}, "Sb": {"Vzz_1e21_V_per_m2": -2.48, "asymmetry": 0.0, "Vzz_axis": "along c (towards a neighbouring Se)", "isotope": "121Sb", "quadrupole_coupling_size_MHz": 32.5, "highest_NQR_line_MHz": 9.76}, "Se1": {"Vzz_1e21_V_per_m2": -15.1, "asymmetry": 0.7}, "Se2": {"Vzz_1e21_V_per_m2": 15.4, "asymmetry": 0.0}}}, "ground_state": {"method": "r²SCAN+rVV10", "program": "dft", "energy_above_hull_meV_per_atom": 67, "magnetic_order": "none"}, "notes_on_the_results": {"notes": ["At Sb, a coarser mesh of k-points changes the gradient by 20%.", "By Löwdin's projections, Sb's p orbital along the axis of Vzz holds 0.86 electrons, and the two across it 0.86 each on average. These counts move charge from anions to cations, so they compare only between sites with like neighbours, and to about 0.03 electron. In our tests an imbalance of under 0.2 electron followed the gradient poorly.", "At Ag, Sn, Se1 and Se2, a coarser mesh of k-points may change the gradient by up to a quarter, or by 0.04 × 10²¹ V/m² where it is small.", "The remaining notes are on the crystal's structure and ground state.", "The crystal's relaxation began in space group Pmn2_1 with 16 atoms in the primitive cell, and ended within 0.03 Å of the higher symmetry of space group I4/mmm."]}, "run_times": {"this_property": ["r²SCAN+rVV10 single point with electric field gradients, 2 runs (8 atoms): 12 s (1,024 k-points) and 17 s (2,000 k-points) on 16 vCPUs (AMD EPYC).", "r²SCAN+rVV10 single point (8 atoms, 432 k-points): 27 s on 4 vCPUs (AMD EPYC).", "Together these used 9.5 vCPU-minutes."]}}